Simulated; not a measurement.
{"formula": "KSn3Cl7", "space_group": "C2/m", "property": "effective masses", "method": {"name": "r²SCAN+rVV10 without spin–orbit coupling or phonons, as the bare bands' conductivity masses, averaged over each edge's carriers at 300 K", "program": "The DFT code and BoltzTraP2 26.3.1", "known_error": "In our tests against HSE06 with spin–orbit coupling, r²SCAN's mean masses were 8% off for the electrons of 12 semiconductors and 13% off for the holes of nine, which were mostly too light."}, "notes": ["A carrier's mass is the harmonic mean over directions.", "The distance to the next band is the least at one k-point, among the states within 0.1 eV of the edge.", "Spin–orbit coupling on its heavy atoms can change the masses markedly.", "Coordinates of k are in the reciprocal axes of the conventional cell.", "The remaining notes are on the crystal's structure and ground state.", "The gap of a halide in r²SCAN+rVV10 is typically 25 to 35% too narrow, by our tests."], "structure": {"cell": {"a": 8.949, "b": 10.468, "c": 6.914, "beta": 108.35}, "sites": [["K", "2a", 0, 0, 0], ["Sn", "2b", 0, 0.5, 0], ["Sn", "4h", 0, 0.2692, 0.5], ["Cl", "2c", 0, 0, 0.5], ["Cl", "4i", 0.3426, 0, 0.2906], ["Cl", "8j", 0.1759, 0.2914, 0.2198]], "relaxed_in": "r²SCAN+rVV10", "starting_structure": "a calculated one from the Alexandria database"}, "values": {"electron_mass_mₑ": 0.57, "electron_masses_by_direction_mₑ": {"at 14° from the normal to the bc plane": 0.36, "along b": 0.53, "at 14° from c": 1.7}, "electron_density_of_states_mass_mₑ": 1.0, "effective_density_of_conduction_states_at_300_K_per_cm3": 2.6e+19, "conduction_bottom_at": "near k = (0.01, 0.44, 0.47)", "distance_to_the_next_conduction_band_eV": 0.7, "hole_mass_mₑ": 1.5, "hole_masses_by_direction_mₑ": {"at 2° from [101]": 0.84, "along b": 1.5, "at 13° from [10−1]": 5.0}, "hole_density_of_states_mass_mₑ": 2.5, "effective_density_of_valence_states_at_300_K_per_cm3": 1e+20, "valence_top_at": "near k = (0, 0.88, 0)", "distance_to_the_next_valence_band_eV": 0.18}, "ground_state": {"method": "r²SCAN+rVV10", "program": "dft", "energy_above_hull_meV_per_atom": 82, "magnetic_order": "none"}, "run_times": {"this_property": ["r²SCAN+rVV10 single point with band energies, 6 runs (11 atoms, 36 k-points): from 3 s (bands at 52 k-points) to 19 s (bands at 320 k-points) on 16 vCPUs, summing to 80 s.", "r²SCAN+rVV10 single point with band energies (11 atoms, 36 k-points, bands at 2 k-points): 8 s on 4 vCPUs (Intel Xeon).", "BoltzTraP2, band interpolation and Boltzmann transport (11 atoms, 3 bands, 823 irreducible k-points): 21 s on 4 vCPUs (AMD EPYC).", "Together these used 23 vCPU-minutes."]}}